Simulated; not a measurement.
{"formula": "TlAg2TcBr8", "space_group": "P-1", "property": "electric field gradients and quadrupole couplings", "method": {"name": "r²SCAN+rVV10", "program": "dft", "known_error": "In our tests on 74 crystals, none a known magnet or with a U, 83 quadrupole couplings lay typically 10% from the measured ones, but small ones can be far off, and in four salts with nearly degenerate d orbitals Fe's Mössbauer splittings were mostly 1.6 to 3 times too large."}, "notes": ["The gradients are for atoms at rest. Vzz is the tensor's principal value of largest size. A coupling is the size of eQVzz/h, for the isotope's tabulated quadrupole moment Q (Stone, IAEA, INDC(NDS)-0833, 2021). A site's number counts its element's sites in the structure's order.", "Spin–orbit coupling is left out, which can move the gradients at and beside Tl. In our tests it moved some heavy elements' by next to nothing, and Bi's in Bi₂Se₃ by over half.", "We haven't compared a gradient at Tl with measurement, so the known error doesn't cover it.", "The gradients are those of the magnetic state, whose order, uneven filling of the orbitals or slight distortion can give a site a gradient or an asymmetry that the structure's symmetry forbids. Where it makes a site's atoms differ, the largest is given. An NQR line leaves out the hyperfine field of that order, which would split it.", "The remaining notes are on the crystal's structure and ground state.", "Without a U, r²SCAN+rVV10 can turn an insulating oxide or halide with moments into a metal.", "r²SCAN+rVV10 can give a metal moments that are too large, or that the real one lacks, and can choose the wrong order."], "caution": "Some of these results are doubtful; see the notes after them.", "structure": {"cell": {"a": 6.716, "b": 6.559, "c": 8.439, "alpha": 69.09, "beta": 88.74, "gamma": 78.62}, "sites": [["Tl", "1a", 0, 0, 0], ["Ag", "2i", 0.4749, 0.2616, 0.2069], ["Tc", "1b", 0, 0, 0.5], ["Br", "2i", 0.0593, 0.2813, 0.2148], ["Br", "2i", 0.134, 0.2178, 0.6492], ["Br", "2i", 0.3498, 0.7758, 0.5059], ["Br", "2i", 0.4074, 0.7355, 0.0905]], "relaxed_in": "r²SCAN+rVV10", "starting_structure": "a calculated one from the Alexandria database"}, "values": {"sites": {"Tl": {"Vzz_1e21_V_per_m2": 18.3, "asymmetry": 0.77}, "Ag": {"Vzz_1e21_V_per_m2": -6.11, "asymmetry": 0.52}, "Tc": {"Vzz_1e21_V_per_m2": 3.46, "asymmetry": 0.22, "isotope": "99Tc", "quadrupole_coupling_size_MHz": 10.8, "highest_NQR_line_MHz": 1.79}, "Br1": {"Vzz_1e21_V_per_m2": 23.7, "asymmetry": 0.37, "Vzz_axis": "towards a neighbouring Tc", "isotope": "79Br", "quadrupole_coupling_size_MHz": 177, "highest_NQR_line_MHz": 90.3}, "Br2": {"Vzz_1e21_V_per_m2": -26.0, "asymmetry": 0.93, "Vzz_axis": "at 90° to its shortest bond (to Tc)", "isotope": "79Br", "quadrupole_coupling_size_MHz": 194, "highest_NQR_line_MHz": 110}, "Br3": {"Vzz_1e21_V_per_m2": 27.0, "asymmetry": 0.71, "Vzz_axis": "towards a neighbouring Tc", "isotope": "79Br", "quadrupole_coupling_size_MHz": 201, "highest_NQR_line_MHz": 109}, "Br4": {"Vzz_1e21_V_per_m2": 19.9, "asymmetry": 0.8, "Vzz_axis": "at 68° to its shortest bond (to Ag)", "isotope": "79Br", "quadrupole_coupling_size_MHz": 148, "highest_NQR_line_MHz": 81.8}}}, "ground_state": {"method": "r²SCAN+rVV10", "program": "dft", "energy_above_hull_meV_per_atom": 47, "magnetic_order": "antiferromagnetic"}, "notes_on_the_results": {"notes": ["By Löwdin's projections, Br1's p orbital along the axis of Vzz holds 1.63 electrons, and the two across it 1.83 each on average; Br2's p orbital along the axis of Vzz holds 1.91 electrons, and the two across it 1.68 each on average; Br3's p orbital along the axis of Vzz holds 1.61 electrons, and the two across it 1.86 each on average. These counts move charge from anions to cations, so they compare only between sites with like neighbours, and to about 0.03 electron. In our tests such counts followed large changes of a gradient, but not always those of about 10%.", "At Tl, Ag and Tc, a coarser mesh of k-points may change the gradient by up to a quarter, or by 0.04 × 10²¹ V/m² where it is small.", "Where the asymmetry is near 1, Vzz's sign and axis say little."]}, "run_times": {"this_property": ["r²SCAN+rVV10 single point with electric field gradients, 2 runs (24 atoms, spin-polarised): 1.9 min (144 k-points) and 3.6 min (320 k-points) on 16 vCPUs.", "r²SCAN+rVV10 single point (24 atoms, 144 k-points, spin-polarised): 4.2 min on 16 vCPUs (Intel Xeon).", "Together these used 2.6 vCPU-hours."]}}